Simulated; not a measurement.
{"formula": "KBa2NpO5", "space_group": "Immm", "property": "relaxed structure and formation energy", "method": {"name": "r²SCAN", "program": "dft", "known_error": "On compounds of Pa to Cm in our tests, with or without rVV10, it missed over 50 measured formation enthalpies by 0.07 to 0.08 eV per atom and 147 volumes by 2.2% on average."}, "notes": ["A learned potential took the relaxation's first steps, and DFT finished it. No distortion of lower symmetry was looked for, except any that an order of spins or orbitals brings, so the crystal may be unstable against one.", "The values with spin–orbit coupling rest on a further run, with no atom moved and the spins started along c. All the others leave it out. With Pa to Cm we haven't tested the coupling's effect on the formation energy against measurement, and it can differ much between functionals and between programs.", "The hull is built from a list of measured and predicted phases of these elements, in the same method. Most of those were relaxed by a learned potential and then loosely by DFT, which in a few left the potential's cell as it was.", "In our tests the cohesive energies of Th to Cm missed by up to 1 eV per atom.", "A label such as O1 counts that element's sites, in the structure's order.", "The formation energy is relative to bcc K, bcc Ba, α-Np and O₂ molecules.", "Our list of phases has no other structure of this formula, so none was compared.", "A partly filled 5f shell has several states in r²SCAN, and a calculation can end in one that is up to 0.1 eV per atom above the lowest, with another gap and another ranking of the magnetic orders.", "The moments on neptunium are the spins alone, without the orbital moment, which opposes the spin and is usually as large or larger. The real moments on neptunium, and their order, may be quite different, or they may vanish.", "Neptunium has no stable isotope, so this crystal is radioactive.", "With spin–orbit coupling a gap in r²SCAN is usually too narrow, so it needn't be nearer the real one than the gap without.", "r²SCAN can choose the wrong magnetic order, or give one to a crystal that really has none."], "caution": "Some of these results are doubtful; see the notes after them.", "structure": {"cell": {"a": 4.401, "b": 6.484, "c": 12.344}, "sites": [["K", "2a", 0, 0, 0], ["Ba", "4j", 0.5, 0, 0.2772], ["Np", "2c", 0.5, 0.5, 0], ["O", "2d", 0.5, 0, 0.5], ["O", "8l", 0, 0.2175, 0.371]], "relaxed_in": "r²SCAN", "before_relaxation": {"source": "a calculated one from the Alexandria database", "space_group": "Immm", "cell": {"a": 4.378, "b": 6.6, "c": 12.481}, "sites": [["K", "2a", 0, 0, 0], ["Ba", "4j", 0.5, 0, 0.2767], ["Np", "2c", 0.5, 0.5, 0], ["O", "2d", 0.5, 0, 0.5], ["O", "8l", 0, 0.2169, 0.3721]]}}, "values": {"formation_energy_eV_per_atom": -2.933, "energy_above_hull_meV_per_atom": 41, "cohesive_energy_eV_per_atom": 5.54, "band_gap_eV": 1.05, "gap_is_direct": false, "least_direct_gap_eV": 1.06, "density_g_per_cm3": 5.95, "volume_Å3_per_atom": 19.57, "magnetic_order": "antiferromagnetic", "kind_of_order_is_decided_in_this_method": true, "net_moment_μB_per_formula_unit": 0.0, "formation_energy_with_spin_orbit_eV_per_atom": -2.949, "band_gap_with_spin_orbit_eV": 0.8, "dimensions_of_bonding": 3, "is_polar": false, "nearest_neighbours_Å": {"Np–O": 2.13, "Ba–O": 2.59, "K–O": 3.24}, "neighbours": {"K": "10 O (2 at 3.24 and 8 at 3.28 Å)", "Ba": "7 O (2 at 2.59, 1 at 2.75 and 4 at 2.86 Å)", "Np": "6 O (4 at 2.13 and 2 at 2.20 Å) [NpO₆ octahedron, angles 83 to 97°]", "O1": "2 Np at 2.20 Å (180° apart), 2 Ba at 2.75 Å and 2 K at 3.24 Å", "O2": "1 Np at 2.13 Å, 3 Ba (1 at 2.59 and 2 at 2.86 Å) and 2 K at 3.28 Å"}, "shortest_distances_of_other_pairs_Å": {"Ba–Np": 3.52, "K–Np": 3.92, "Ba–Ba": 3.98}, "lowest_mixture_of_other_formulas": [{"formula": "K3Ba2NpO6", "space_group": "C2/m", "share_of_atoms": 0.444, "formation_energy_eV_per_atom": -2.597, "structure_is_from": "Alexandria"}, {"formula": "Ba3NpO6", "space_group": "P2_1/c", "share_of_atoms": 0.37, "formation_energy_eV_per_atom": -3.199, "structure_is_from": "our own calculations"}, {"formula": "BaNpO3", "space_group": "Pnma", "share_of_atoms": 0.185, "formation_energy_eV_per_atom": -3.433, "structure_is_by_analogy": true}], "energy_above_that_mixture_meV_per_atom": 41}, "notes_on_the_results": {"notes": ["Through its 7 O, Ba shares faces with 2 Np, edges with 6 Ba, and corners with 1 Ba and 2 Np. Through its 6 O, Np shares faces with 4 Ba, and corners with 4 Ba and 2 Np (Np–O–Np 180°). That count leaves out K.", "Its gap is called direct or indirect in the zone of the magnetic cell, which is 4 times as large as the crystal's primitive cell and folds its bands. r²SCAN puts the filled 5f levels of neptunium too high and the empty ones too low, so the real gap may be much wider than r²SCAN's, as it was by 1.5 to 2 eV in our tests of three dioxides.", "Its band edges weren't searched for again with spin–orbit coupling, so its gap with that may be too wide."]}, "run_times": {"relaxation_and_ground_state": ["The learned potential PET-OMat, first guess at the structure, which DFT may not use (9 atoms): 8 s on 4 vCPUs (AMD EPYC).", "r²SCAN single point, 9 runs: from 16 s (9 atoms, 120 k-points, light settings) to 1.8 min (9 atoms, 288 k-points, spin-polarised) on 4 vCPUs (Intel Xeon), summing to 8.5 min.", "r²SCAN single point, 18 runs (spin-polarised): from 16 s (18 atoms, 64 k-points, light settings) to 3.6 min (36 atoms, 64 k-points, light settings) on 16 vCPUs, summing to 21 min.", "r²SCAN relaxation (9 atoms, 120 k-points, spin-polarised, 8 steps): 50 s on 16 vCPUs (Intel Xeon).", "r²SCAN single point with band energies, 3 runs (36 atoms, spin-polarised): from 63 s (12 k-points, bands at 11 k-points) to 3.2 min (72 k-points, bands at 52 k-points) on 16 vCPUs (Intel Xeon), summing to 5.9 min.", "r²SCAN+SOC single point with band energies (36 atoms, 12 k-points, bands at 11 k-points): 5.6 min on 16 vCPUs (AMD EPYC).", "Together these used 9.4 vCPU-hours."]}}